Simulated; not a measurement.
{"title": "InCH₃(g) → InCH₃*, on InAs(111)B-2×2", "sort": "adsorption of a growth species", "process": "epitaxy on InAs from the vapour, or its doping, pretreatment or contamination", "equation": "InCH₃(g) → InCH₃*", "surface": "InAs(111)B-2×2: one As trimer and one rest atom in each 2×2 unit. It is clean. In the equation, * marks a group on the surface.", "molecules": ["monomethylindium"], "series": [{"series": "adsorption of a growth species, as the reaction changes (crystal: InAs; face: (111)B-2×2; cover: none)", "what_changes": "the reaction", "here": "InCH₃(g) → InCH₃*"}, {"series": "adsorption of a growth species, as the crystal changes (reaction: InCH₃(g) → InCH₃*; face: (111)B-2×2; cover: none)", "what_changes": "the crystal", "here": "InAs"}, {"series": "adsorption of a growth species, as the face changes (reaction: InCH₃(g) → InCH₃*; crystal: InAs; cover: none)", "what_changes": "the face", "here": "(111)B-2×2"}], "method": {"slab": "The slab has 6 atomic layers, and was built at the bulk's r²SCAN+rVV10 lattice constants. Its lowest two layers are held, as is the underside's ending of H on three dangling bonds in four and AsH₃ on the fourth. The top's reconstruction and cover were chosen, and weren't tested against others. For this record DFT relaxed all but the 45 held atoms of the slab's 102 (In₃₆As₄₈H₁₈), in a periodic cell of 14.90 by 14.90 Å at 60° (1.92 nm²) that is 30 Å high.", "dft": "Plane-wave PAW DFT in our DFT code, with a cutoff of 510 eV (around which the plane waves fade out), a 2×2 mesh of k-points shifted from Γ by 0.5 and 0.5 of a step, Gaussian smearing of 0.02 eV and a dipole correction. Each gas is one molecule in a box, at the same cutoff. Structures were converged on r²SCAN+rVV10's own forces, to 0.03 eV/Å unless a doubt says otherwise, by our optimiser, in which a learned potential only chooses the next point. Each energy is then a single point with a search for lower electronic states, magnetic ones included. The values in HSE06-D3(BJ), rev-vdW-DF2, RPBE and ωB97M-V are such single points on r²SCAN+rVV10's structures, and not those methods' own minima or saddles. RPBE has no dispersion term, so can put a state that dispersion binds, as it does a large adsorbed molecule, far too high.", "search": "Where a state's sites or forms were searched, that was done with the potential PET-MAD (PET-MAD-S 1.6, learned from r²SCAN without spin), with D3(BJ) added. DFT relaxed the lowest few, and its lowest is given, passing over any that were seen to have split or swapped atoms. A lower form may exist."}, "known_errors": ["This sort of step hasn't been checked against measurements. Where 17 of our saddles' energies from the gas were set against experiments, mostly for small molecules on silicon and metals, r²SCAN+rVV10 was off by 0.38 eV on average (70% of their mean size), and too low in 16. On the same structures the error was 0.30 eV (55%) in rev-vdW-DF2, 0.28 eV (51%) in RPBE.", "On our structures, mostly of non-metals, VASP's single points repeated 133 of r²SCAN+rVV10's barriers to 0.008 eV on average (1% of their mean size), and 159 reaction energies to 0.012 eV (1%). A finer k-mesh moved such values by under 0.01 eV on average (under 1%), and by 0.17 eV at most.", "Energies are electronic ones, extrapolated to no smearing, with no zero-point, thermal or entropy terms and no spin–orbit coupling. They hold for this slab and coverage, and the slab's size wasn't varied for this case."], "doubts": ["Some of these results are doubtful; see the notes after them."], "values": [{"quantity": "adsorption energy", "definition": "The energy with the molecule in the lowest place that was found, less that of the surface and the molecule apart, so it's negative where it binds. No path from the gas was calculated.", "eV": {"r²SCAN+rVV10": -1.7, "HSE06-D3(BJ)": -1.81, "rev-vdW-DF2": -1.34, "RPBE": -0.8}, "agreement": "The slab's 3 methods with dispersion agree on the sign, and span 0.47 eV, or 28% of r²SCAN+rVV10's value. RPBE, without dispersion, has the same sign as r²SCAN+rVV10."}], "states": {"about": "All of these are r²SCAN+rVV10's, unless a key names another method. An atom's number is its place in the cell, and a bonded neighbour is any atom within about 1.3 times the sum of the covalent radii, which at a saddle can be a mere contact. Bader's charges are left out where their basins were doubtful, and on a slab with covalent bonds between like atoms, where their signs can mislead. Löwdin's are on another scale, and are too positive by the electrons that their orbitals miss, as their mean shows. A slab's gap and edges are those of the whole thin slab at its k-points, surface states and underside included, so they aren't the material's own. Those points omit Γ, so they can overstate even the slab's gap, and serve only to compare states. Where a molecule has no bound empty level, its LUMO is a state of its box. The dipole is the whole cell's, and is positive where its positive end is on top.", "each": [{"state": "the surface", "formula": "In₃₆As₄₈H₁₈", "forms_relaxed_by_dft": 1, "loewdin_charges_e": {"mean of all atoms": 0.03}, "gap_eV": {"r²SCAN+rVV10": 1.38, "HSE06-D3(BJ)": 1.68}, "band_edges_from_the_vacuum_eV": {"r²SCAN+rVV10": {"highest_filled": -5.44, "lowest_empty": -4.07}, "HSE06-D3(BJ)": {"highest_filled": -5.61, "lowest_empty": -3.92}}, "dipole_e_Å": -1.61}, {"state": "InCH₃ in the gas", "formula": "InCH₃", "bonded_neighbours_Å": {"In1": "C2 2.23", "C2": "H4 1.09, H5 1.09, H3 1.09, In1 2.23"}, "loewdin_charges_e": {"In1": 0.42, "C2": -0.84, "mean of all atoms": 0.03}, "homo_lumo_gap_eV": {"r²SCAN+rVV10": 2.76, "HSE06-D3(BJ)": 3.22}}, {"state": "InCH₃ on the surface", "formula": "In₃₇As₄₈CH₂₁", "forms_relaxed_by_dft": 8, "bonded_neighbours_Å": {"In103": "C104 2.17, As95 2.70, As96 2.70, As2 3.13", "C104": "H107 1.09, H105 1.09, H106 1.09, In103 2.17"}, "loewdin_charges_e": {"In103": 0.54, "C104": -0.75, "mean of all atoms": 0.03}, "gap_eV": {"r²SCAN+rVV10": 0.98, "HSE06-D3(BJ)": 1.33}, "band_edges_from_the_vacuum_eV": {"r²SCAN+rVV10": {"highest_filled": -5.05, "lowest_empty": -4.07}, "HSE06-D3(BJ)": {"highest_filled": -5.27, "lowest_empty": -3.94}}, "dipole_e_Å": -1.55, "positions_Å": "As2 12.58 0.00 17.57; As95 16.75 1.92 19.16; As96 16.75 -1.92 19.16; In103 14.91 0.00 19.66; C104 13.46 0.00 21.27; H105 12.90 -0.93 21.24; H106 13.98 0.09 22.22; H107 12.78 0.84 21.14"}]}, "notes_on_the_results": {"doubts": ["As DFT relaxed the state “InCH₃ on the surface”, As95–As96 parted."]}, "run_times": ["relaxations with the learned potential PET-MAD and D3(BJ) (107 atoms): 304 s on 8 vCPUs (AMD EPYC).", "r²SCAN+rVV10 relaxation in our DFT code, with the learned potential PET-MAD choosing the steps, 9 runs (102 to 107 atoms): 289 to 1,275 s each on 16 vCPUs (AMD EPYC, Intel Xeon).", "r²SCAN+rVV10 single point in our DFT code, with a search for lower electronic states, 9 runs (102 to 107 atoms): 288 to 524 s each on 16 vCPUs (AMD EPYC, AMD EPYC 9755, Intel Xeon, Intel Xeon 6975P-C, Intel Xeon Platinum 8488C).", "rev-vdW-DF2 single point in our DFT code, with a search for lower electronic states, 2 runs (102 to 107 atoms): 176 to 386 s each on 16 vCPUs (AMD EPYC, Intel Xeon 6975P-C).", "RPBE single point in our DFT code, with a search for lower electronic states, 2 runs (102 to 107 atoms): 143 to 580 s each on 16 vCPUs (AMD EPYC, Intel Xeon Platinum 8259CL).", "HSE06-D3(BJ) single point in our DFT code, with a search for lower electronic states, 2 runs (102 to 107 atoms): 41 to 42 s each on one H100.", "ωB97M-V single point in our DFT code, with a search for lower electronic states (102 atoms): 149 s on one H100.", "r²SCAN+rVV10 relaxation of a molecule in our DFT code, with the learned potential PET-MAD choosing the steps (5 atoms): 15 s on 8 vCPUs (AMD EPYC).", "r²SCAN+rVV10 single point of a molecule in our DFT code, with a search for lower electronic states (5 atoms): 22 s on 8 vCPUs (AMD EPYC).", "rev-vdW-DF2 single point of a molecule in our DFT code, with a search for lower electronic states (5 atoms): 11 s on 8 vCPUs (AMD EPYC).", "RPBE single point of a molecule in our DFT code, with a search for lower electronic states (5 atoms): 6 s on 8 vCPUs (AMD EPYC).", "HSE06-D3(BJ) single point of a molecule in our DFT code, with a search for lower electronic states (5 atoms): 13 s on 8 vCPUs (AMD EPYC).", "ωB97M-V single point of a molecule in our DFT code, with a search for lower electronic states (5 atoms): 35 s on 8 vCPUs (AMD EPYC)."]}